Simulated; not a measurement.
{"formula": "Ca3Ag2Ge4", "space_group": "C2/m", "property": "electric field gradients and quadrupole couplings", "method": {"name": "r²SCAN", "program": "dft", "known_error": "In our tests on 74 crystals, 83 quadrupole couplings of various elements lay typically 10% from the measured ones, and within 25% four times in five, though small ones can be far off."}, "notes": ["The gradients are for atoms at rest. Vzz is the tensor's principal value of largest size. A coupling is the size of eQVzz/h, for the isotope's tabulated quadrupole moment Q (Stone, IAEA, INDC(NDS)-0833, 2021). A site's number counts its element's sites in the structure's order."], "caution": "Some of these results are doubtful; see the notes after them.", "values": {"sites": {"Ca1": {"Vzz_1e21_V_per_m2": -1.25, "asymmetry": 0.37, "Vzz_axis": "along b", "isotope": "43Ca", "quadrupole_coupling_size_MHz": 1.24, "highest_NQR_line_MHz": 0.262}, "Ca2": {"Vzz_1e21_V_per_m2": -0.7, "asymmetry": 0.02, "Vzz_axis": "at 12° to its shortest bond (to Ge)", "isotope": "43Ca", "quadrupole_coupling_size_MHz": 0.688, "highest_NQR_line_MHz": 0.147}, "Ag": {"Vzz_1e21_V_per_m2": 13.0, "asymmetry": 0.35}, "Ge1": {"Vzz_1e21_V_per_m2": -4.07, "asymmetry": 0.63, "isotope": "73Ge", "quadrupole_coupling_size_MHz": 19.3, "highest_NQR_line_MHz": 3.11}, "Ge2": {"Vzz_1e21_V_per_m2": 8.49, "asymmetry": 0.82, "isotope": "73Ge", "quadrupole_coupling_size_MHz": 40.2, "highest_NQR_line_MHz": 6.32}}}, "structure": {"cell": {"a": 11.267, "b": 4.333, "c": 8.633, "beta": 104.02}, "sites": [["Ca", "2a", 0, 0, 0], ["Ca", "4i", 0.3334, 0, 0.3314], ["Ag", "4i", 0.3901, 0, 0.7217], ["Ge", "4i", 0.0633, 0, 0.4063], ["Ge", "4i", 0.2969, 0, 0.9643]], "relaxed_in": "r²SCAN", "starting_structure": "a calculated one from the Alexandria database"}, "ground_state": {"method": "r²SCAN", "program": "dft", "energy_above_hull_meV_per_atom": 39, "magnetic_order": "none"}, "notes_on_the_results": {"notes": ["At Ag, Ge1 and Ge2, a coarser mesh of k-points may change the gradient by up to a quarter, or by 0.04 × 10²¹ V/m² where it is small.", "Where the asymmetry is near 1, Vzz's sign and axis say little."]}, "run_times": {"this_property": ["r²SCAN single point with electric field gradients, 2 runs (9 atoms): 18 s (960 k-points) and 32 s (1,920 k-points) on 16 vCPUs (AMD EPYC)."]}}